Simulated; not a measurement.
{"property": "binding of a point defect to a dislocation", "host": "AlAs", "host_structure": "zinc-blende", "dislocation": "30° Shockley partial", "burgers_vector": "1/6⟨112⟩, 2.32 Å long", "line": "⟨110⟩", "glide_plane": "{111}", "core": "As core", "form": "glide set, with its core atoms paired along the line", "defect": "C in place of Al", "series": ["Substitutes for Al, and its vacancy, at the 30° Shockley partial (As core) in AlAs, by defect", "C in place of Al at the dislocations of AlAs, by dislocation"], "definition": "The defect's energy in the perfect crystal less that at its best place found at the core, each over the same cell without it, so that a positive value means attraction. The defect is defined by the atoms added and removed, and may take any shape. The main value has the Fermi level at the middle of each method's own gap, and on each side the charge that HSE06 makes stable there, among those found. The cores' own bands keep their filling. The guest has left its site and is bonded to Al, as when it changes places with a neighbour, both at the core and in the perfect crystal. No start had the guest and that neighbour far apart, which may be lower still.", "cell": "A periodic cell of 576 atoms, 16.1 Å long along the line, has two straight dislocations of opposite sign, joined by a ribbon of intrinsic stacking fault. Each lies 19 Å from the nearest other, and the cell was strained to cancel its mean stress, except along the line. The two cores are chemically unlike, and can carry opposite charges, which shifts each one's electrostatic potential. One dislocation takes the defect.", "method": "Plane-wave PAW DFT in our DFT code, at 0 K, with no vibrations or spin–orbit coupling. Every run has a cutoff of 330 eV (the middle of its fade, and below the program's default for many elements), with our DFT code's larger frozen core for As, and Gaussian smearing of 0.01 eV. r²SCAN relaxed the structures, at its own lattice. The values in HSE06 and a dielectric-dependent r²SCAN hybrid (12.1% exact exchange, which is 1/ε∞ in r²SCAN) are single points on those. Each supercell's energy follows our DFT code's search for lower electronic states, magnetic ones included. The reference is a perfect supercell of 576 atoms with the same length along the line. Forces are under 0.02 eV/Å, at the k-point (¼, ¼, ¼). Charged cells have Kumagai and Oba's correction, with r²SCAN's static permittivity (a mean of 10.3), and the two cells are aligned by the potential at the atoms farthest from the cores. A charge counts only where our own test finds its carriers bound to the defect, and not spread through the cell or along a core. A carrier that only a hybrid's own relaxation would trap is missed.", "search": "At the core the learned potential PET-MAD made 67 relaxations, from unlike sites and from random leaps. At each charge of the main search another learned potential relaxed 47 starts. DFT relaxed 54 structures: the lowest of those and some sites picked for their strain or bonding, and at other charges its own lowest and some with a bond opened, and some in which the guest had changed places with a neighbour, on selected bonds only. The perfect crystal was searched likewise, with 17 in DFT, some from such a change of places.", "known_errors": "This kind of calculation missed its small check against measurements. In Si, r²SCAN binds neutral O 44% and neutral B 90% more strongly than measured, and neutral Au 53% more weakly, though measurements average over sites. A weaker check of sites, mostly against images of nitride alloys, passed with 9 of 10: in eight cases in GaN, AlN and diamond (four from one experiment) r²SCAN puts the solute on the observed side of the core, as its size alone would, and in GaN it picks the dislocation that gathers more Al, but not the one that gathers more Mg. Binding energies in other hosts, and the charge levels, are unchecked. In 15 repeats, a cell with 1.8 times the atoms changed r²SCAN's binding by 0.025 eV (3%) on average, and by up to 0.08 eV (20%) for a charged dopant in GaAs. In 5, a longer line changed it by 0.016 eV (1%) on average. In 29 random cases, two searches from different seeds, one twice as wide and neither with exchanges of atoms, gave main values within 0.05 eV in 25. For a vacancy and an interstitial in SiC they differed by 0.6 and 0.7 eV (19 and 66%). In 6 cases the energy at some charge differed by over 0.1 eV, so the other charges and the levels are less sure. On 67 bindings in 14 semiconductors, r²SCAN in VASP differed by 0.024 eV (2%) on average, and at most by 0.18 eV (43%), for Cu in InP. That leaves out five in which VASP ended in another spin state, and those in which it gave no value. In 58 tests of r²SCAN, PBEsol and RPBE on small cells, these settings gave forces within 0.5% of those at 600 eV with the default cores.", "doubts": ["A charged defect's binding here includes the electrostatic potential of a charged line, which depends on the distance to the other core, and in a real crystal on its screening."], "charge": {"at_the_core": -1, "in_the_perfect_crystal": 0}, "binding_energy_eV": {"r²SCAN": 0.91, "HSE06": 0.87, "dielectric-dependent r²SCAN hybrid": 0.91}, "agreement": "All find attraction. They span 0.04 eV, or 4% of their mean size.", "by_charge": {"+1": {"r²SCAN at the core": "1 As + 3 Al at 1.96–2.09 Å, 0.0 μB", "r²SCAN in the perfect crystal": "1 As + 3 Al at 2.00–2.10 Å, 0.0 μB", "binding_eV": {"r²SCAN": 0.68, "HSE06": 0.7}}, "0": {"r²SCAN at the core": "1 As + 3 Al at 1.97–2.07 Å, 1.0 μB", "r²SCAN in the perfect crystal": "1 As + 3 Al at 2.05–2.06 Å, 1.0 μB", "binding_eV": {"r²SCAN": 0.76, "HSE06": 0.79}}, "−1": {"r²SCAN at the core": "1 As + 3 Al at 2.00–2.07 Å, 0.0 μB", "r²SCAN in the perfect crystal": "3 Al + 1 As at 2.02–2.08 Å, 0.0 μB", "binding_eV": {"r²SCAN": 1.14, "HSE06": 1.22}}, "−2": {"r²SCAN at the core": "1 As + 3 Al at 1.99–2.06 Å, 1.0 μB, but not stable while the clean core is neutral, so the core itself may hold these carriers", "r²SCAN in the perfect crystal": "3 Al + 1 As at 1.99–2.05 Å, 1.0 μB, and metastable, as freeing carriers to a band gains 0.21 eV"}, "−3": {"r²SCAN at the core": "3 Al + 1 As at 1.99–2.06 Å, 0.0 μB, but not stable while the clean core is neutral, so the core itself may hold these carriers", "r²SCAN in the perfect crystal": "3 Al + 1 As at 1.96–2.09 Å, 0.0 μB, and metastable, as freeing carriers to a band gains 0.59 eV"}}, "charge_levels": {"about": "Transitions between the charges that count, in eV above the perfect crystal's valence edge, so with no shallow, hydrogen-like ones. HSE06 has only the charges that r²SCAN makes stable, or nearly so, in or near its gap, at the core or in the crystal. The core's are given only within the window in which the clean core stays neutral, as judged by the clean array's bands and by opening a bond to trap two carriers.", "r²SCAN": {"crystal's_gap": 1.81, "in_the_perfect_crystal": {"+1/0": 0.69, "0/−1": 1.14}, "window": [0.69, 1.05], "at_the_core": {"0/−1": 0.75}, "binding_eV_with_the_Fermi_level_at_the_window's_ends": [0.76, 1.06]}, "HSE06": {"crystal's_gap": 2.09, "in_the_perfect_crystal": {"+1/0": 1.01, "0/−1": 1.4}, "window": [0.68, 1.34], "at_the_core": {"+1/0": 0.92, "0/−1": 0.96}, "binding_eV_with_the_Fermi_level_at_the_window's_ends": [0.7, 1.16]}}, "structures_in_r²SCAN": {"about": "Of the main states. Atoms are given in Å from the guest, with z along the line, and at the core y normal to {111}. The crystal's nearest neighbours are 2.46 Å apart. A Löwdin charge depends on its basis, and suits only a comparison of the two places.", "clean_core": {"period_ang": 8.03, "in_8.03_ang_of_line": {"rings_of_3_4_5_or_7_atoms": {"5": 3}, "atoms_without_their_four_usual_neighbours": {"As bonded to 3 Al and 1 As": 2}}, "shortest_and_longest_bonds_ang": {"Al–As": [2.41, 2.55], "As–As": [2.53, 2.53]}, "least_and_greatest_bond_angle_deg": [91, 125]}, "at_the_core": {"ang_from_the_core's_middle": 3.3, "side": "the extra half-plane's (compressed)", "clean_site's_Voronoi_volume_percent_over_the_crystal's": 7.8, "clean_site's_neighbours": {"As": 4}, "electron's_potential_energy_at_the_clean_site_over_the_far_atoms'_eV": -0.46, "nearest_atoms": "1 As + 3 Al at 2.00–2.07 Å", "ang_off_its_site": 2.73, "host_atoms_that_moved_over_0.3_bonds": 1, "Lowdin_charge_e": -0.94, "moment_added_to_the_cell_muB": 0.0, "charge_correction_eV": 0.07, "shape": "The guest has left its site and is bonded to Al, as when it changes places with a neighbour. The clean site is the one that it has left.", "atoms": ["C 0.00 0.00 0.00", "As -1.17 0.51 1.54", "Al 1.88 0.70 -0.02", "Al -0.95 0.65 -1.71", "Al 0.01 -2.06 0.21", "As 1.98 3.19 -0.22", "As -1.47 3.09 1.61", "As 1.16 -3.22 -1.68", "As 3.30 -0.02 1.94", "As 3.34 0.00 -1.92", "As 0.05 -0.06 -3.86", "As -2.26 -3.08 0.57", "As -3.26 -0.19 -2.15", "As -0.08 -0.04 3.93", "As 1.13 -3.22 2.17", "As -1.47 3.09 -2.33"]}, "in_the_perfect_crystal": {"nearest_atoms": "1 As + 3 Al at 2.05–2.06 Å", "ang_off_its_site": 2.5, "host_atoms_that_moved_over_0.3_bonds": 1, "Lowdin_charge_e": -0.91, "moment_added_to_the_cell_muB": 1.0, "guest's_Hirshfeld_moment_muB": 0.11, "relaxation_volume_from_the_cell's_pressure_ang3": -22.9, "shape": "The guest has left its site and is bonded to Al, as when it changes places with a neighbour.", "atoms": ["C 0.00 0.00 0.00", "As 0.00 -2.05 0.00", "Al 1.95 0.66 0.00", "Al -0.97 0.66 -1.69", "Al -0.97 0.66 1.69", "As -1.13 3.15 -1.96", "As -1.13 3.15 1.97", "As 2.27 3.15 0.00", "As -3.38 -0.02 -1.97", "As 3.39 -0.02 -1.94", "As -3.38 -0.02 1.97", "As 3.39 -0.02 1.95", "As -0.01 -0.01 -3.92", "As -0.01 -0.02 3.92", "As 1.17 -3.26 -2.02", "As -2.33 -3.26 0.00", "As 1.17 -3.26 2.03"]}}, "run_times": ["r²SCAN relaxation of the host alone in the dipole's cell, with a search for lower electronic states, in our DFT code (576 atoms): 28 s on one H100.", "a search of a defect's sites and shapes, with the learned potential PET-MAD, 2 runs (576 atoms): 145 to 184 s each on 16 vCPUs (Intel Xeon).", "r²SCAN relaxation of the defect in the dipole's cell, with a search for lower electronic states, in our DFT code, 54 runs (576 atoms): 27 to 178 s each on one H100.", "relaxations with a learned potential, and not DFT, 10 runs (576 atoms): 2 to 11 s each on one shared H100.", "r²SCAN relaxation of the host after the guest has left, in the dipole's cell, with a search for lower electronic states, in our DFT code, 6 runs (576 atoms): 29 to 57 s each on one H100.", "HSE06 single point of the defect in the dipole's cell, with a search for lower electronic states, in our DFT code, 4 runs (576 atoms): 49 to 52 s each on one H100.", "HSE06 single point of the host alone in the dipole's cell, with a search for lower electronic states, in our DFT code (576 atoms): 48 s on one H100.", "r²SCAN relaxation of carriers that the clean core traps, in the dipole's cell, with a search for lower electronic states, in our DFT code, 2 runs (576 atoms): 32 to 42 s each on one H100.", "HSE06 single point of carriers that the clean core traps, in the dipole's cell, with a search for lower electronic states, in our DFT code (576 atoms): 60 s on one H100.", "dielectric-dependent r²SCAN hybrid single point of the defect in the dipole's cell, with a search for lower electronic states, in our DFT code (576 atoms): 69 s on one H100.", "dielectric-dependent r²SCAN hybrid single point of the host alone in the dipole's cell, with a search for lower electronic states, in our DFT code (576 atoms): 67 s on one H100.", "r²SCAN relaxation of the host alone in the perfect supercell, with a search for lower electronic states, in our DFT code (576 atoms): 24 s on one H100.", "r²SCAN relaxation of the defect in the perfect supercell, with a search for lower electronic states, in our DFT code, 17 runs (576 atoms): 27 to 76 s each on one H100.", "HSE06 single point of the defect in the perfect supercell, with a search for lower electronic states, in our DFT code, 4 runs (576 atoms): 46 to 54 s each on one H100.", "HSE06 single point of the host alone in the perfect supercell, with a search for lower electronic states, in our DFT code (576 atoms): 50 s on one H100.", "dielectric-dependent r²SCAN hybrid single point of the defect in the perfect supercell, with a search for lower electronic states, in our DFT code (576 atoms): 74 s on one H100.", "dielectric-dependent r²SCAN hybrid single point of the host alone in the perfect supercell, with a search for lower electronic states, in our DFT code (576 atoms): 72 s on one H100."]}